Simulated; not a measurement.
{"formula": "Li2AgLaCl6", "space_group": "R3", "property": "effective masses", "method": {"name": "r²SCAN without spin–orbit coupling or phonons, as the bare bands' conductivity masses, averaged over each edge's carriers at 300 K", "program": "The DFT code and BoltzTraP2 26.3.1"}, "notes": ["A carrier's mass is the harmonic mean over directions.", "The distance to the next band is the least at one k-point, among the states within 0.1 eV of the edge.", "A density-of-states mass gives the effective density of states at 300 K, and can lie under the conductivity mass where a band isn't parabolic.", "Values are capped at 50 mₑ. A heavier mass is only rough, and the interpolation's noise can make it far too light.", "Coordinates of k are in the reciprocal axes of the conventional cell.", "The remaining notes are on the crystal's structure and ground state.", "r²SCAN puts Cu's and Ag's filled d levels too high, so such a compound's gap is typically 1 to 2 eV too narrow, and can close."], "caution": "Some of these results are doubtful; see the notes after them.", "structure": {"cell": {"a": 6.735, "c": 17.957}, "sites": [["Li", "3a", 0, 0, 0], ["Li", "3a", 0, 0, 0.4968], ["Ag", "3a", 0, 0, 0.2119], ["La", "3a", 0, 0, 0.7017], ["Cl", "9b", 0.0087, 0.3779, 0.2608], ["Cl", "9b", 0.0104, 0.6256, 0.7614]], "relaxed_in": "r²SCAN", "starting_structure": "a calculated one from the Alexandria database"}, "values": {"electron_mass_mₑ": "over 50", "electron_masses_by_direction_mₑ": {"in the ab plane": "over 50", "along c": "over 50"}, "electron_density_of_states_mass_mₑ": 44, "effective_density_of_conduction_states_at_300_K_per_cm3": 7.4e+21, "conduction_bottom_at": "Γ", "distance_to_the_next_conduction_band_eV": 0.03, "hole_mass_mₑ": 5.4, "hole_masses_by_direction_mₑ": {"in the ab plane": 7.2, "along c": 3.6}, "hole_density_of_states_mass_mₑ": 7.1, "effective_density_of_valence_states_at_300_K_per_cm3": 4.8e+20, "valence_top_at": "near k = (0, 0, 0.68)", "distance_to_the_next_valence_band_eV": 0.0}, "ground_state": {"method": "r²SCAN", "program": "dft", "energy_above_hull_meV_per_atom": 59, "magnetic_order": "none"}, "notes_on_the_results": {"notes": ["The conduction band comes within 0.02 eV of its bottom at a point near k = (0, 0, 0.68) too.", "Electrons, whose edge lies at Γ: 530 mₑ in the ab plane and 440 along c, with a harmonic mean of 490. Their band comes within 0.02 eV of that edge at a point near k = (0, 0, 0.68), where the gap counts as direct. Their density-of-states mass, with all bands and valleys, is 44.1 mₑ. At the edge's own wavevector, the next band lies 0.06 eV higher. Among the states within 0.1 eV of the edge, that vertical distance falls to about 0.03 eV.", "HSE06 puts the conduction bottom at zone-boundary point k = (0, 0.5, 1), so the electrons' masses may differ from these."], "on_the_method": {"known_error": "We have no test on bands as narrow as its electrons' and holes', whose masses depend strongly on the functional, and whose real carriers often hop as small polarons."}}, "run_times": {"this_property": ["r²SCAN single point with band energies, 4 runs (10 atoms, 50 k-points): from 11 s (bands at 3 k-points) to 46 s (bands at 78 k-points) on 4 vCPUs (Intel Xeon), summing to 97 s.", "r²SCAN single point with band energies, 3 runs (10 atoms, 50 k-points): from 6 s (bands at 195 k-points) to 14 s (bands at 320 k-points) on 16 vCPUs (AMD EPYC), summing to 29 s.", "BoltzTraP2, band interpolation and Boltzmann transport (10 atoms, 9 bands, 280 irreducible k-points): 15 s on 4 vCPUs (Intel Xeon).", "Together these used 15 vCPU-minutes."]}}